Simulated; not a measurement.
{"formula": "MnPtCuZn", "space_group": "F-43m", "property": "altermagnetism and spin splitting", "method": {"name": "r²SCAN", "program": "dft", "known_error": "Its classing of a given order agreed with a second analysis for all 137 antiferromagnets in our tests, so it is as sure as the calculated order and structure."}, "notes": ["In the calculated order, spins are opposed in half of the Mn–Mn pairs at 4.28 Å and in all at 6.05 Å. The real crystal's pattern can be another.", "The values leave out spin–orbit coupling.", "The remaining notes are on the crystal's structure and ground state.", "r²SCAN can give a metal moments that are too large, or that the real one lacks, and can choose the wrong order."], "caution": "The crystal's structure or ground state is in some doubt; see the notes after the results.", "values": {"is_altermagnet": false, "largest_spin_moment_within_a_sphere_μB": 3.95}, "structure": {"cell": {"a": 6.049}, "sites": [["Mn", "4a", 0, 0, 0], ["Pt", "4c", 0.25, 0.25, 0.25], ["Cu", "4d", 0.75, 0.75, 0.75], ["Zn", "4b", 0.5, 0.5, 0.5]], "relaxed_in": "r²SCAN", "starting_structure": "a calculated one from the Open Quantum Materials Database"}, "ground_state": {"method": "r²SCAN", "program": "dft", "energy_above_hull_meV_per_atom": 45, "magnetic_order": "antiferromagnetic"}, "notes_on_the_results": {"notes": ["It isn't an altermagnet, since a translation takes one spin's atoms to the other's, which makes the two spins' bands the same at every k-point. None of the orders that were searched is one.", "The remaining notes are on the crystal's structure and ground state.", "In its magnetic order, a distortion shifts atoms by up to 0.02 Å, which is averaged out in the structure that is given."]}}